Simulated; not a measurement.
{"formula": "TlCu6O8Cl", "space_group": "Fm-3m", "property": "magnetic ground state among collinear orders", "method": {"name": "r²SCAN", "program": "dft", "known_error": "On oxides and halides that come out as metals without a U in our tests, it told rightly whether a magnet has a net moment or is an antiferromagnet in 25 of 44, and gave moments to 32 of 38 that have no magnetic order. Its competing phases and elements may have used any of our builds. Put on one zero, their energies agreed within 0.13 meV per atom in nine of ten, but about one magnetic run in fifty ended in another state."}, "notes": ["The moments are spins alone, and a site's is that within a sphere whose radius is about 0.4 of its atom's shortest bond.", "The values with spin–orbit coupling rest on a further run, with no atom moved and the spins started along c. All the others leave it out.", "The polarisation is averaged over about 0.1 eV.", "Without a U, r²SCAN can turn an insulating oxide or halide with moments into a metal.", "r²SCAN can give a metal moments that are too large, or that the real one lacks, and can choose the wrong order."], "caution": "Some of these results are doubtful; see the notes after them.", "structure": {"cell": {"a": 9.17}, "sites": [["Tl", "4a", 0, 0, 0], ["Cu", "24d", 0, 0.25, 0.25], ["Cl", "4b", 0.5, 0.5, 0.5], ["O", "32f", 0.1453, 0.1453, 0.1453]], "relaxed_in": "r²SCAN", "starting_structure": "a calculated one, made by putting other elements into a structure from the Materials Project or the Crystallography Open Database and relaxing it with the learned potential PET-OMat"}, "values": {"magnetic_order": "ferrimagnetic", "kind_of_order_is_decided_in_this_method": true, "net_moment_μB_per_formula_unit": 1.99, "magnetisation_T": 0.12, "site_moments_μB": {"Cu": [0.38, -0.53], "O": [0.13, 0.01]}, "spin_polarisation_at_fermi_level_percent": 75, "with_spin_orbit": {"sizes_of_spin_moments_μB": {"Cu": {"from": 0.37, "to": 0.53}}, "net_spin_moment_μB_per_formula_unit": 1.97}, "without_it_on_the_same_k_points": {"sizes_of_spin_moments_μB": {"Cu": {"from": 0.37, "to": 0.53}}, "net_spin_moment_μB_per_formula_unit": 1.98}, "list_of_orders": [{"order": "the ground state's order (spins opposed in 1/3 of the Cu–Cu pairs at 3.24 Å, 1/3 at 4.59 Å and 1/3 at 5.62 Å)", "energy_meV_per_magnetic_atom": -2.6}, {"order": "spins opposed in 1/3 of the Cu–Cu pairs at 3.24 Å, 1/3 at 4.59 Å and 2/3 at 5.62 Å", "energy_meV_per_magnetic_atom": -0.5}, {"order": "parallel spins", "energy_meV_per_magnetic_atom": 0}, {"order": "spins opposed in 2/3 of the Cu–Cu pairs at 3.24 Å, none at 4.59 Å and 2/3 at 5.62 Å", "energy_meV_per_magnetic_atom": 2.4}]}, "ground_state": {"method": "r²SCAN", "program": "dft", "energy_above_hull_meV_per_atom": 0}, "notes_on_the_results": {"notes": ["By their coarse meshes of k-points, the list's energies can be several meV off.", "Spins are opposed in 1/3 of the Cu–Cu pairs at 3.24 Å and in 1/3 at 4.59 Å.", "This is the lowest state found from 12 collinear starts. The list's distances and energies, per Cu, are from rougher runs with fewer k-points, on the structure relaxed from parallel spins. With the two compared states relaxed and with the full k-points, this state lies 6.3 meV per Cu below parallel spins. The list leaves out further states, from +3.7 up.", "In its magnetic order, a distortion strains the crystal by up to 0.5% and shifts atoms by up to 0.03 Å, which is averaged out in the structure that is given. Before that averaging, 5/6 of Cu has 4 O (2 at 1.89 and 2 at 1.90 Å) and 1/6 has 4 O at 1.93 Å.", "It isn't a half-metal: the minority spin has a gap of 0.08 eV, but the Fermi level lies 0.05 eV above it."]}}